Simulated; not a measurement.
{"formula": "MoMnPt6", "space_group": "P4/mmm", "property": "electric field gradients and quadrupole couplings", "method": {"name": "r²SCAN", "program": "dft", "known_error": "These runs use the DFT code's usual PAW data, as the ground state did."}, "notes": ["The gradients are for atoms at rest. Vzz is the tensor's principal value of largest size. A coupling is the size of eQVzz/h, for the isotope's tabulated quadrupole moment Q (Stone, IAEA, INDC(NDS)-0833, 2021). A site's number counts its element's sites in the structure's order.", "Spin–orbit coupling is left out, which can move the gradients at and beside Pt. In our tests it moved some heavy elements' by next to nothing, and Bi's in Bi₂Se₃ by over half.", "The gradients are those of the magnetic state, whose order, uneven filling of the orbitals or slight distortion can give a site a gradient or an asymmetry that the structure's symmetry forbids. Where it makes a site's atoms differ, the largest is given. An NQR line leaves out the hyperfine field of that order, which would split it.", "The remaining notes are on the crystal's structure and ground state.", "r²SCAN can give a metal moments that are too large, or that the real one lacks, and can choose the wrong order."], "caution": "Some of these results are doubtful; see the notes after them.", "values": {"sites": {"Mo": {"Vzz_1e21_V_per_m2": null}, "Mn": {"Vzz_1e21_V_per_m2": 1.08, "asymmetry": 0.0, "isotope": "55Mn", "quadrupole_coupling_size_MHz": 8.64, "highest_NQR_line_MHz": 2.59}, "Pt1": {"Vzz_1e21_V_per_m2": -3.77, "asymmetry": 0.0, "Vzz_axis": "along c"}, "Pt2": {"Vzz_1e21_V_per_m2": -3.27, "asymmetry": 0.0, "Vzz_axis": "along c"}, "Pt3": {"Vzz_1e21_V_per_m2": -5.92, "asymmetry": 0.14, "Vzz_axis": "at right angles to c"}}}, "structure": {"cell": {"a": 3.932, "c": 7.842}, "sites": [["Mo", "1a", 0, 0, 0], ["Mn", "1b", 0, 0, 0.5], ["Pt", "1c", 0.5, 0.5, 0], ["Pt", "1d", 0.5, 0.5, 0.5], ["Pt", "4i", 0, 0.5, 0.2456]], "relaxed_in": "r²SCAN", "starting_structure": "a calculated one, made by putting other elements into a structure from the Materials Project or the Crystallography Open Database and relaxing it with the learned potential PET-OMat"}, "ground_state": {"method": "r²SCAN", "program": "dft", "energy_above_hull_meV_per_atom": 14, "magnetic_order": "ferromagnetic"}, "notes_on_the_results": {"notes": ["In 10²¹ V/m², Vzz comes out as −0.09 (asymmetry 0.00) at Mo. That isn't given as a value, since it changes much with the k-points.", "By Löwdin's projections in the DFT code, Pt1's d orbitals hold 8.90 electrons, and dxy + dx²−y² − (dxz + dyz)/2 − dz² is −0.06, with z along the axis of Vzz; Pt2's d orbitals hold 9.06 electrons, and dxy + dx²−y² − (dxz + dyz)/2 − dz² is +0.10, with z along the axis of Vzz; Pt3's d orbitals hold 8.96 electrons, and dxy + dx²−y² − (dxz + dyz)/2 − dz² is +0.01, with z along the axis of Vzz. These counts move charge from anions to cations, so they compare only between sites with like neighbours, and to about 0.03 electron. A positive imbalance makes Vzz more positive, but uneven p orbitals, which aren't counted, often outweigh it.", "The gradient at Pt1, Pt2 and Pt3 is what is left of large parts that cancel.", "At Mn, a coarser mesh of k-points may change the gradient by up to a quarter, or by 0.04 × 10²¹ V/m² where it is small.", "We haven't compared a gradient at Pt1, Pt2 and Pt3 with measurement, so the known error doesn't cover it."]}, "run_times": {"this_property": ["r²SCAN single point with electric field gradients (8 atoms, 3,150 k-points, spin-polarised): 92 s on 16 vCPUs (Intel Xeon).", "r²SCAN single point with electric field gradients on a coarser k-mesh as a check (8 atoms, 1,536 k-points, spin-polarised): 74 s on 4 vCPUs (Intel Xeon).", "r²SCAN single point (8 atoms, 800 k-points, spin-polarised): 93 s on 4 vCPUs (AMD EPYC).", "Together these used 36 vCPU-minutes."]}}